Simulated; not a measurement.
{"formula": "SrC2O2N2", "space_group": "R3c", "property": "point defect", "of": {"defect": "La on Sr's site"}, "method": {"name": "HSE06 supercell at one k-point, with the atoms held where r²SCAN left them after a search in PBEsol, and corrected for its size", "program": "VASP 6.6.1, with our DFT code for the band gap and the permittivities, and pydefect 0.10.1 for the correction"}, "notes": ["Charges from +1 to −1 were calculated, in a supercell of 84 atoms whose images lie 10.8 Å apart. There, at one mean-value k-point, away from Γ, VASP relaxed ten defect structures with PBEsol, and then, with r²SCAN, the best at each charge that the defect held. A relaxation stops, often at its first step in the second functional, once it is predicted to gain under 4 meV more in the first or 8 meV in the second, and that gain is counted. One that runs out of steps may have up to 50 meV left. The size correction (after Kumagai and Oba) uses a static permittivity of 8.8 to 8.9 by axis.", "Only the nearest neighbours are listed, so longer bonds may be left out.", "The remaining notes are on the crystal's structure and ground state.", "The gap in r²SCAN is typically 20 to 30% too narrow, by our tests."], "caution": "Some of these results are doubtful; see the notes after them.", "values": {"host_band_gap_eV": 5.38, "stable_charges": null, "transition_levels": [{"charges": "+1/0", "above_valence_band_eV": null, "below_conduction_band_eV": null}]}, "structure": {"cell": {"a": 11.914, "c": 12.56}, "sites": [["Sr", "18b", 0.0049, 0.3573, 0], ["C", "18b", 0.1204, 0.022, 0.1416], ["C", "18b", 0.1263, 0.0423, 0.8811], ["O", "18b", 0.141, 0.4278, 0.8132], ["O", "18b", 0.1704, 0.4175, 0.5421], ["N", "18b", 0.023, 0.1247, 0.6405], ["N", "18b", 0.0442, 0.1306, 0.3827]], "relaxed_in": "r²SCAN", "starting_structure": "a measured one from the Crystallography Open Database"}, "ground_state": {"method": "r²SCAN", "program": "our DFT code", "energy_above_hull_meV_per_atom": 0, "magnetic_order": "none"}, "notes_on_the_results": {"notes": ["VASP then ran HSE06 on two of the defect's structures and on the perfect cell, with the atoms held. Those are the states that were stable in r²SCAN or might become so, with any other spin that lay lowest in PBEsol but that neither of the two could hold, and the hybrid hasn't tested any other charge. The valence-band top is the perfect cell's highest level, moved by r²SCAN's step from its k-point to the true top, and the gap of 5.4 eV is HSE06's by our DFT code.", "The study in r²SCAN has these doubts. At a charge of 0 the electron settles on La, whose empty 4f levels r²SCAN puts too low, so that charge's energy and levels aren't settled. The hybrid ran only on its structures, so a level beside a charge of 0 isn't settled here either.", "As the Fermi level rises through the gap, the defect's charge seems to go from +1 to 0. (+1/0) isn't settled: at a charge of 0, the study in r²SCAN, with self-interaction taken out, traps its electron, and the hybrid binds it less than that study does, and by under 0.6 eV if at all, on a structure from that study. It isn't known whether the defect can turn negative.", "Counting from the valence-band top, the study from r²SCAN's energies, in the same gap, has (+1/0) at 4.19 eV. That study's energy at a charge of 0 isn't plain r²SCAN's, whose self-interaction tends to spread a carrier. The trapped electron's energy is taken from its orbital, as calculated in the same structure without that carrier. Not all of that study's levels are settled.", "At a charge of +1, it has 6 O at 2.44 to 2.76 Å, 2 N at 2.57 Å and 1 C at 3.03 Å, where Sr had 6 O at 2.53 to 3.06 Å, 2 N at 2.60 Å and 1 C at 3.05 Å.", "With self-interaction taken out, the study in r²SCAN traps an electron 1.19 eV from the conduction-band bottom, at a charge of 0. Methods can differ by half an eV or more on such a carrier, even on one structure.", "Where La has a partly filled d or f shell, its levels are less sure, since its structures and spins come from semilocal functionals, and a hybrid too can misplace such a shell. At a charge of −1 the extra electrons spread widely from each of the search's usual starting structures that settled in PBEsol, whose conduction band lies too low. So four distorted starting structures were relaxed again at a k-point where that band lies 0.08 eV higher. None gave a settled structure with those electrons localised in the gap. A DX centre isn't ruled out.", "These further numbers aren't settled. A state at a charge of 0 isn't counted, since a carrier is bound less than in r²SCAN with its self-interaction taken out. If it is counted, then by HSE06's own states, at +1 and 0, (+1/0) lies 0.06 eV inside the conduction band.", "No starting structure put a second electron into the first one's distortion, so a state with two may lie lower than any here, which would deepen its level or add one.", "HSE06 often makes so wide a gap too narrow, by a few tenths of an eV or, in the widest, by over 2 eV, so levels may lie further from one edge or both than is given, and one just inside the true gap may be missed."], "on_the_method": {"known_error": "Twenty donors' levels were 0.13 eV from measured ones on average, but the eight deeper than 0.1 eV were 0.3 off and the worst 1.2."}}, "run_times": {"this_property": ["Our DFT code, r²SCAN single point (42 atoms, 3×3×3 k-mesh): 23 s on 4 vCPUs (Intel Xeon 6975P-C).", "Our DFT code, HSE06 single point with band energies (42 atoms, 3×3×3 k-mesh, bands at 1 k-point): 2.4 min on 16 vCPUs (AMD EPYC).", "Our DFT code, r²SCAN single point with band energies (42 atoms, 54 k-points, bands at 4 k-points): 15 s on 16 vCPUs (AMD EPYC).", "Our DFT code, r²SCAN DFPT Γ-point phonons, permittivity and Born charges with their ground state (42 atoms, 3×3×3 k-mesh, further k-points of its own for the field's response): 3.0 min on 16 vCPUs (AMD EPYC).", "pydefect, finite-size charge corrections, 18 runs: 2 to 5 s each on 4 vCPUs, summing to 46 s.", "Its runs, timed or not, include those on the perfect crystal, and the semilocal search for the defect's structures."]}}